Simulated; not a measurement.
{"formula": "BaFeSi4O10", "space_group": "P4/ncc", "property": "dielectric response", "method": {"name": "r²SCAN+U (U = 2.5 eV on Fe) finite displacements for the vibrations and the Born charges, by forces and Berry phases, and HSE06 perturbation theory for the electronic permittivity, at 0 K, in its magnetic order", "program": "dft", "known_error": "In our tests of this method on magnetic insulators in which HSE06 gave a value, most of them with a U, the electronic permittivity was typically 5% from the measured one (12 crystals, whose mean errors reached 10%), and the static one typically 7% (15, many measured at room temperature, whose mean errors reached 21%)."}, "notes": ["Perturbation theory here doesn't take r²SCAN with spin, so the electronic permittivity is HSE06's, on the same structure.", "The indices and the reflectance, at normal incidence, hold well below the gap and above the vibrations, and the polarisability is by Clausius and Mossotti's relation. A single permittivity is a mean over directions, and the single index and the reflectance follow from the mean electronic permittivity. The principal indices are listed lowest first, and the birefringence is their spread.", "Tensors have x along a and y in the plane of a and b, and a Born tensor is that of the atom at its site's listed position, with a row for each direction of the field. An element's sites are numbered in the structure's order.", "The listed frequencies are harmonic, at Γ and transverse, with each degenerate set given once. Stability away from Γ wasn't calculated.", "The remaining notes are on the crystal's structure and ground state.", "In our tests on oxides, the gap in r²SCAN with a U missed measured ones by 0.5 eV on average, and was about as often too wide as too narrow.", "r²SCAN+U can choose the wrong magnetic order, or give one to a crystal that really has none."], "caution": "The crystal's structure or ground state is in some doubt; see the notes after the results.", "values": {"static_permittivity": 6.56, "electronic_permittivity": 2.56, "ionic_permittivity": 4.0, "refractive_index": 1.6, "principal_refractive_indices": [1.594, 1.603, 1.603], "birefringence": 0.009, "reflectance_below_the_gap": 0.053, "electronic_polarisability_Å3_per_formula_unit": 18.8, "static_permittivity_tensor": [[6.71, 0, 0], [0, 6.71, 0], [0, 0, 6.24]], "electronic_permittivity_tensor": [[2.57, 0, 0], [0, 2.57, 0], [0, 0, 2.54]], "born_charges_e": [{"site": "Ba", "mean": 2.66, "tensor": [[2.59, -0.01, 0], [0.01, 2.59, 0], [0, 0, 2.79]]}, {"site": "Fe", "mean": 2.07, "tensor": [[2.78, -0.02, 0], [0.02, 2.78, 0], [0, 0, 0.65]]}, {"site": "Si", "mean": 3.34, "tensor": [[3.37, 0.01, -0.04], [0.07, 3.26, 0.03], [0.02, 0.05, 3.4]]}, {"site": "O1", "mean": -1.81, "tensor": [[-1.16, -0.13, 0.42], [-0.13, -1.16, 0.42], [0.33, 0.33, -3.1]]}, {"site": "O2", "mean": -1.86, "tensor": [[-1.29, 0.22, 0.22], [0.24, -3.02, -0.01], [0.18, -0.02, -1.28]]}, {"site": "O3", "mean": -1.76, "tensor": [[-2.05, -0.37, 0.06], [-0.35, -1.8, 0.39], [0, 0.35, -1.43]]}], "infrared_active_frequencies_cm-1": [30, 40, 74, 78, 100, 128, 136, 157, 203, 229, 240, 271, 287, 302, 326, 356, 369, 405, 416, 420, 457, 464, 502, 529, 572, 584, 651, 750, 1004, 1015, 1029, 1057, 1077, 1112, 1172, 1200], "permittivity_that_each_adds": [0.31, 0.02, 0.0, 0.17, 0.95, 0.35, 0.0, 0.06, 0.1, 0.2, 0.04, 0.13, 0.01, 0.03, 0.0, 0.01, 0.03, 0.01, 0.01, 0.49, 0.2, 0.0, 0.03, 0.2, 0.05, 0.0, 0.1, 0.0, 0.17, 0.01, 0.0, 0.17, 0.03, 0.0, 0.01, 0.1], "other_optical_frequencies_cm-1": [29, 38, 41, 43, 47, 61, 70, 82, 84, 89, 94, 97, 99, 106, 111, 111, 119, 127, 130, 135, 136, 138, 145, 161, 195, 206, 213, 228, 229, 235, 243, 266, 284, 290, 294, 305, 309, 313, 324, 326, 327, 341, 343, 362, 364, 368, 369, 373, 373, 374, 380, 380, 391, 407, 410, 415, 417, 418, 419, 423, 431, 433, 448, 452, 460, 463, 512, 544, 550, 560, 586, 599, 651, 652, 652, 750, 753, 764, 765, 776, 777, 786, 968, 969, 991, 991, 1005, 1017, 1030, 1031, 1031, 1057, 1060, 1060, 1077, 1088, 1098, 1114, 1115, 1115, 1152, 1154, 1177, 1283], "highest_polar_longitudinal_frequency_cm-1": 1285}, "measured": ["Measured: refractive index 1.621 (gillespite, at 589 nm, in the basal plane).", "Measured: refractive index 1.62 (gillespite, at 589 nm, in the basal plane, synthetic).", "Measured: refractive index 1.619 (at 589 nm, least principal value).", "Measured: size of the birefringence 0.002 (gillespite, single crystal, at 589 nm)."], "structure": {"origin_choice": 2, "cell": {"a": 7.553, "c": 16.181}, "sites": [["Ba", "4b", 0.75, 0.25, 0], ["Fe", "4c", 0.25, 0.25, 0.0926], ["Si", "16g", 0.0174, 0.0666, 0.3456], ["O", "8f", 0.529, 0.471, 0.25], ["O", "16g", 0.0035, 0.2204, 0.863], ["O", "16g", 0.0236, 0.1134, 0.0902]], "relaxed_in": "r²SCAN+U (U = 2.5 eV on Fe)", "starting_structure": "a measured one from the Crystallography Open Database"}, "ground_state": {"method": "r²SCAN+U", "program": "dft", "energy_above_hull_meV_per_atom": 0, "magnetic_order": "ferromagnetic", "kind_of_order_is_decided_in_this_method": false}, "notes_on_the_results": {"notes": ["Of the 4.00 that the ions add to the mean permittivity, 0.95 comes from the vibration at 100 cm⁻¹ (kinetic energy 63% Ba and 23% O), 0.49 from that at 420 cm⁻¹ (63% O and 35% Si) and 0.35 from that at 128 cm⁻¹ (55% Ba and 31% O). The lowest vibration that adds 0.1 or more is at 30 cm⁻¹ (79% O and 10% Fe), and adds 0.31. The polar vibrations' mean frequency, weighted by what each adds and taken over inverse squares, is 87 cm⁻¹.", "The lowest optical vibration's kinetic energy is 44% O, 25% Si and 23% Ba, and the highest one's 73% O and 27% Si.", "The structure's symmetry forbids piezoelectricity.", "For comparison, the crystal was relaxed again and calculated wholly in PBEsol, with a U of 3.5 eV on Fe. Its volume there is 0.2% smaller. Its gap on the k-mesh is then 3.35 eV. That gives a mean electronic permittivity of 2.80 and a static one of 6.89, with the lowest vibration at 28 cm⁻¹. That relaxation, and any run in PBEsol with phonons or Berry phases, count in this record's times, but not in its values.", "The remaining notes are on the crystal's structure and ground state.", "The magnetic order is undecided, since the lowest states are too close to rank with confidence.", "The gap depends on the order: in r²SCAN+U and on the same k-points, another state, with opposed spins and no net moment, has a gap that is 0.17 eV wider."]}, "run_times": {"this_property": ["r²SCAN+U finite-difference Γ-point phonons with their ground state (64 atoms, 18 k-points, spin-polarised): 22 min on 16 vCPUs (AMD EPYC).", "r²SCAN+U single point with Berry-phase polarisation, 28 runs (64 atoms, 18 k-points, spin-polarised): 4.1 to 9.4 min each on 16 vCPUs (AMD EPYC), summing to 3.2 h.", "HSE06 single point (64 atoms, 4 k-points, spin-polarised): 11 min on 16 vCPUs (AMD EPYC).", "HSE06 DFPT permittivity and Born charges with their ground state (64 atoms, 4 k-points, spin-polarised): 27 min on 32 vCPUs (AMD EPYC).", "PBEsol+U single point, 3 runs (64 atoms, spin-polarised): from 26 s (18 k-points) to 54 s (75 k-points) on 16 vCPUs (AMD EPYC), summing to 1.8 min.", "PBEsol+U search for the lowest filling of the orbitals (64 atoms, 4 k-points, spin-polarised, light settings): 1.8 min on 16 vCPUs (AMD EPYC).", "PBEsol+U relaxation (64 atoms, 18 k-points, spin-polarised, 6 steps): 56 s on 16 vCPUs (AMD EPYC).", "PBEsol+U single point with band energies, 2 runs (64 atoms, 75 k-points, spin-polarised): 41 s (bands at 3 k-points) and 56 s (bands at 16 k-points) on 16 vCPUs (AMD EPYC).", "PBEsol+U DFPT Γ-point phonons, permittivity and Born charges with their ground state (64 atoms, 18 k-points, further k-points of its own for the field's response, spin-polarised): 9.8 min on 16 vCPUs (AMD EPYC).", "Together these used 79 vCPU-hours."]}}